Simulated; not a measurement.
{"formula": "Mg3PdIn", "space_group": "C2/m", "property": "electric field gradients and quadrupole couplings", "method": {"name": "r²SCAN", "program": "our DFT code", "known_error": "In our tests on 74 crystals, 83 quadrupole couplings of various elements lay typically 10% from the measured ones, and within 25% four times in five, though small ones can be far off."}, "notes": ["The gradients are for atoms at rest. Vzz is the tensor's principal value of largest size. A coupling is the size of eQVzz/h, for the isotope's tabulated quadrupole moment Q (Stone, IAEA, INDC(NDS)-0833, 2021). A site's number counts its element's sites in the structure's order.", "Spin–orbit coupling is left out, which can move the gradients at and beside In. In our tests it moved some heavy elements' by next to nothing, and Bi's in Bi₂Se₃ by over half.", "The gradient at Pd is what is left of large parts that cancel. In our repeats of gradients over 0.3 × 10²¹ V/m² that passed our other checks, our DFT code's and VASP's sizes differed by over a quarter at 3 of 36 sites of Pd and 12 of 55 of Pt."], "caution": "Some of these results are doubtful; see the notes after them.", "structure": {"cell": {"a": 10.196, "b": 4.572, "c": 8.832, "beta": 92.78}, "sites": [["Mg", "4i", 0.0918, 0, 0.3612], ["Mg", "4i", 0.1293, 0, 0.8991], ["Mg", "4i", 0.3865, 0, 0.3647], ["Pd", "4i", 0.2462, 0, 0.6162], ["In", "4i", 0.4118, 0, 0.8688]], "relaxed_in": "r²SCAN", "starting_structure": "a calculated one from the Alexandria database"}, "values": {"sites": {"Mg1": {"Vzz_1e21_V_per_m2": 1.31, "asymmetry": 0.57, "isotope": "25Mg", "quadrupole_coupling_size_MHz": 6.29, "highest_NQR_line_MHz": 1.79}, "Mg2": {"Vzz_1e21_V_per_m2": -0.88, "asymmetry": 0.78, "isotope": "25Mg", "quadrupole_coupling_size_MHz": 4.22, "highest_NQR_line_MHz": 1.16}, "Mg3": {"Vzz_1e21_V_per_m2": 2.1, "asymmetry": 0.19, "isotope": "25Mg", "quadrupole_coupling_size_MHz": 10.1, "highest_NQR_line_MHz": 3.01}, "Pd": {"Vzz_1e21_V_per_m2": 2.27, "asymmetry": 0.49, "isotope": "105Pd", "quadrupole_coupling_size_MHz": 36.3, "highest_NQR_line_MHz": 10.4}, "In": {"Vzz_1e21_V_per_m2": 4.03, "asymmetry": 0.9, "Vzz_axis": "along b", "isotope": "115In", "quadrupole_coupling_size_MHz": 75.1, "highest_NQR_line_MHz": 11.7}}}, "ground_state": {"method": "r²SCAN", "program": "our DFT code", "energy_above_hull_meV_per_atom": 21, "magnetic_order": "none"}, "notes_on_the_results": {"notes": ["By Löwdin's projections, In's p orbital along the axis of Vzz holds 1.16 electrons, and the two across it 1.09 each on average. These counts move charge from anions to cations, so they compare only between sites with like neighbours, and to about 0.03 electron. In our tests an imbalance of under 0.2 electron followed the gradient poorly.", "At Mg1, Mg2, Mg3 and Pd, a coarser mesh of k-points may change the gradient by up to a quarter, or by 0.04 × 10²¹ V/m² where it is small.", "Where the asymmetry is near 1, Vzz's sign and axis say little."]}, "run_times": {"this_property": ["Our DFT code, r²SCAN single point with electric field gradients, 2 runs (10 atoms): 15 s (980 k-points) and 29 s (1,920 k-points) on 16 vCPUs (AMD EPYC).", "Our DFT code, r²SCAN single point (10 atoms, 432 k-points): 13 s on 16 vCPUs (AMD EPYC).", "Together these used 15 vCPU-minutes."]}}